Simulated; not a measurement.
{"material": "amorphous Ge₃₁Se₄₆S₂₃", "nominal_atomic_percent": {"Ge": 31.0, "S": 23.0, "Se": 46.0}, "how_its_cells_were_made": "A learned potential (a NEP) cooled 6 melts of about 100 atoms (starting temperature 1200 K) at 0.7 K/ps, under 0.3 GPa, and another, PET-MAD, annealed them. VASP, in r²SCAN+rVV10 without spin, then relaxed each glass's atoms and volume at 0 K. The melts were cooled under a load, which was chosen to bring six trial glasses near their measured densities. So fast a quench leaves more disorder than a real glass has, and the composition may really crystallise or unmix.", "cell": "Number 2 of 6. One cell's values scatter about the glass's.", "atoms_in_the_cell": {"Ge": 31, "S": 23, "Se": 46}, "structure": {"method": "A learned potential's quench, last relaxed in r²SCAN+rVV10 by our DFT code.", "cubic_cell_side_angstrom": 14.563, "positions_angstrom": {"Ge": [[7.0, 9.66, 14.11], [4.21, 9.52, 12.46], [4.08, 1.65, 1.12], [11.17, 10.04, 8.36], [5.24, 12.71, 0.09], [2.5, 2.13, 12.4], [9.62, 0.05, 4.11], [0.75, 1.68, 7.96], [12.8, 6.58, 5.38], [10.52, 4.67, 7.42], [12.97, 10.07, 5.21], [7.73, 3.52, 9.36], [8.84, 6.63, 4.12], [1.45, 5.5, 11.02], [12.68, 5.33, 14.28], [10.51, 3.54, 14.2], [12.65, 12.85, 3.04], [4.43, 4.21, 10.55], [8.03, 14.01, 7.31], [10.21, 0.37, 1.24], [4.51, 14.11, 4.22], [1.07, 13.45, 10.67], [9.42, 9.48, 11.36], [9.67, 6.93, 14.01], [6.2, 11.84, 6.26], [12.61, 11.06, 10.67], [2.44, 8.78, 10.15], [5.79, 8.43, 5.29], [6.86, 4.92, 6.11], [13.55, 3.27, 6.17], [1.16, 12.12, 4.56]], "S": [[4.51, 2.17, 11.45], [12.78, 9.09, 9.59], [1.68, 10.47, 3.12], [2.07, 8.93, 12.37], [6.76, 3.11, 7.4], [6.51, 11.2, 1.09], [11.71, 4.37, 12.51], [11.01, 9.62, 6.2], [14.25, 8.28, 5.55], [8.79, 4.95, 0.06], [2.52, 2.78, 14.54], [0.24, 13.46, 3.02], [12.09, 3.79, 1.22], [0.09, 1.37, 5.83], [9.9, 4.05, 9.47], [5.26, 8.27, 13.96], [14.26, 3.63, 8.27], [8.33, 0.97, 5.66], [11.76, 7.33, 0.08], [0.25, 5.86, 14.1], [3.45, 5.64, 11.98], [14.16, 11.71, 6.13], [9.14, 9.52, 9.14]], "Se": [[5.83, 12.11, 3.97], [2.7, 13.36, 5.8], [14.14, 0.12, 9.33], [7.18, 4.17, 3.91], [1.78, 14.49, 12.71], [8.67, 13.44, 2.28], [3.74, 2.77, 3.17], [2.78, 12.29, 9.45], [0.75, 3.22, 11.23], [12.22, 6.27, 7.69], [3.36, 4.07, 8.39], [10.29, 2.01, 2.93], [6.23, 14.52, 13.48], [11.08, 10.76, 12.46], [2.42, 8.57, 3.97], [6.36, 1.7, 0.48], [7.98, 8.94, 4.65], [6.59, 5.18, 10.57], [9.19, 0.13, 9.29], [12.22, 13.75, 0.88], [8.73, 8.66, 0.79], [4.18, 11.91, 12.71], [8.58, 11.89, 6.46], [5.05, 9.93, 6.98], [9.68, 1.38, 13.71], [12.33, 10.49, 2.97], [11.59, 13.67, 5.03], [4.81, 9.05, 10.24], [11.19, 2.87, 6.09], [9.39, 7.15, 11.68], [7.49, 1.35, 10.34], [5.13, 6.45, 6.55], [1.46, 10.48, 8.78], [3.15, 1.77, 8.05], [4.64, 8.46, 3.23], [3.64, 13.82, 1.61], [14.34, 6.74, 12.11], [5.69, 13.74, 7.63], [8.82, 6.22, 6.7], [1.5, 6.86, 9.05], [7.45, 10.65, 12.01], [11.75, 12.29, 8.84], [14.3, 4.88, 4.65], [11.26, 6.93, 3.66], [5.73, 2.05, 4.21], [14.33, 11.94, 11.96]]}}, "density": {"method": "The volume that VASP's r²SCAN+rVV10 gave after the learned potential's quench.", "known_error": "It was about 4% under the measured density in 32 chalcogenide glasses and films.", "g_per_cm3": 3.56}, "thermal_conductivity": {"method": "Calculated by the harmonic theory of Allen and Feldman, in r²SCAN+rVV10 without spin, by our plane-wave PAW DFT code. That relaxed the cell's atoms again at its volume, to 0.003 eV/Å, and found its force constants by perturbation theory, at 300 eV and Γ. They were interpolated to 4×4×4 wavevectors, with the long-ranged forces of the Born charges. A mode's diffusivity sums its couplings to the others by the heat flux, and we gave that sum's delta function a Gaussian's standard deviation of 0.49 meV, which is four spacings of the lower half of the modes. The modes have Bose–Einstein statistics, and the structure is frozen at every temperature. Anharmonicity, the long free paths of sound waves, any electrons' heat and a film's interfaces are left out.", "known_error": "It usually reads low, and it failed its check on changes. For about 35 chalcogenide glasses and films at room temperature, it gave a median of about 0.75 of the measured value, and 0.6 to 1.15 for eight in ten. Most bulk selenides read about 0.7, as did Ge₂Sb₂Te₅, the best-measured film, while one laboratory's films and two Te-rich glasses mostly read high. It followed the changes among bulk Ge–Ga–Se glasses, but among like tellurides it did worse than assuming none. Other temperatures are unchecked, and many such glasses soften or crystallise below 600 K.", "at_300_k_w_per_m_k": 0.146, "along_x_y_and_z_at_300_k_w_per_m_k": [0.16, 0.173, 0.106], "by_temperature_w_per_m_k": {"100 K": 0.128, "150 K": 0.138, "200 K": 0.142, "250 K": 0.145, "300 K": 0.146, "400 K": 0.148, "500 K": 0.149, "600 K": 0.149}}, "dielectric_response": {"method": "Perturbation theory in r²SCAN+rVV10 by our DFT code, on one shifted k-point, with the ions' part from the harmonic modes at Γ. One soft mode can dominate that part in a cell.", "known_error": "These weren't checked against measurements, and defect levels in a quenched cell's gap can inflate them. In 99 chalcogenide cells the electronic constant was a median 6% above that of a method in VASP, and the static one 9%.", "electronic_dielectric_constant": 5.78, "static_dielectric_constant": 9.46, "mean_born_charges_e": {"Ge": 2.45, "S": -1.38, "Se": -0.96}}, "run_times": ["r²SCAN+rVV10 relaxation, perturbation theory with a field and Allen–Feldman sums in our DFT code (100 atoms): 856 s on 16 vCPUs (AMD EPYC)."]}